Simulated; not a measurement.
{"formula": "HfMoIr6", "space_group": "P4/mmm", "property": "relaxed structure and formation energy", "method": {"name": "r²SCAN", "program": "dft", "known_error": "On alloys and other crystals with few anions or none in our tests, it missed measured formation enthalpies by 0.05 eV per atom and volumes by 1.5% on average. Its competing phases and elements may have used any of our builds. Put on one zero, their energies agreed within 0.13 meV per atom in nine of ten, but about one magnetic run in fifty ended in another state."}, "notes": ["A learned potential took the relaxation's first steps, and DFT finished it. No distortion of lower symmetry was looked for, except any that an order of spins or orbitals brings, so the crystal may be unstable against one.", "The values with spin–orbit coupling rest on a further run, with no atom moved. All the others leave it out.", "The hull is built from a list of measured and predicted phases of these elements, in the same method. Most of those were relaxed by a learned potential and then loosely by DFT, which in a few left the potential's cell as it was.", "In our tests the cohesive energies of 22 transition metals missed by 0.4 eV per atom on average, and a compound carries its elements' errors in proportion.", "The states at the Fermi level are averaged over about 0.1 eV.", "A label such as Ir1 counts that element's sites, in the structure's order.", "The formation energy is relative to hcp Hf, bcc Mo and fcc Ir.", "Our list of phases has no other structure of this formula, so none was compared."], "values": {"formation_energy_eV_per_atom": -0.613, "energy_above_hull_meV_per_atom": 0, "cohesive_energy_eV_per_atom": 7.46, "band_gap_eV": 0.0, "states_at_fermi_level_per_eV_per_atom": 0.33, "unenhanced_sommerfeld_coefficient_mJ_per_K2_per_mol_of_atoms": 0.79, "density_g_per_cm3": 19.93, "volume_Å3_per_atom": 14.87, "magnetic_order": "none", "formation_energy_with_spin_orbit_eV_per_atom": -0.61, "band_gap_with_spin_orbit_eV": 0.0, "states_at_fermi_level_with_spin_orbit_per_eV_per_atom": 0.33, "dimensions_of_bonding": 3, "is_polar": false, "nearest_neighbours_Å": {"Ir–Ir": 2.68, "Mo–Ir": 2.72, "Hf–Ir": 2.76}, "neighbours": {"Hf": "12 Ir (4 at 2.76 and 8 at 2.80 Å) [cuboctahedron]", "Mo": "12 Ir (8 at 2.72 and 4 at 2.76 Å) [cuboctahedron]", "Ir1": "8 Ir at 2.76 Å, 2 Hf at 2.76 Å and 2 Mo at 2.76 Å [cuboctahedron]", "Ir2": "8 Ir (2 at 2.68, 4 at 2.76 and 2 at 2.85 Å), 2 Mo at 2.72 Å and 2 Hf at 2.80 Å [cuboctahedron]"}, "shortest_distances_of_other_pairs_Å": {"Hf–Hf": 3.89, "Mo–Mo": 3.89, "Hf–Mo": 3.91}, "lowest_mixture_of_other_formulas": [{"formula": "HfIr3", "space_group": "Pm-3m", "share_of_atoms": 0.5, "formation_energy_eV_per_atom": -0.848, "structure_is_from": "the Materials Project"}, {"formula": "MoIr3", "space_group": "P6_3/mmc", "share_of_atoms": 0.5, "formation_energy_eV_per_atom": -0.36, "structure_is_from": "the Materials Project"}], "energy_above_that_mixture_meV_per_atom": -9}, "structure": {"cell": {"a": 5.529, "c": 3.89}, "sites": [["Hf", "1a", 0, 0, 0], ["Mo", "1c", 0.5, 0.5, 0], ["Ir", "2f", 0, 0.5, 0], ["Ir", "4k", 0.2577, 0.2577, 0.5]], "relaxed_in": "r²SCAN", "before_relaxation": {"source": "a calculated one from the Alexandria database", "space_group": "P4/mmm", "cell": {"a": 5.569, "c": 3.909}, "sites": [["Hf", "1a", 0, 0, 0], ["Mo", "1c", 0.5, 0.5, 0], ["Ir", "2f", 0, 0.5, 0], ["Ir", "4k", 0.2576, 0.2576, 0.5]]}}, "notes_on_the_results": {"notes": ["No lower state came from starting with parallel spins."]}, "run_times": {"relaxation_and_ground_state": ["The learned potential PET-MAD, first guess at the structure, which DFT may not use (8 atoms): 11 s on 4 vCPUs (AMD EPYC).", "r²SCAN single point, 5 runs (8 atoms): from 8 s (72 k-points, spin-polarised) to 17 s (784 k-points) on 4 vCPUs (AMD EPYC), summing to 62 s.", "r²SCAN relaxation (8 atoms, 300 k-points, 4 steps): 13 s on 4 vCPUs (AMD EPYC).", "r²SCAN single point with band energies (8 atoms, 350 k-points, bands at 194 k-points): 10 s on 4 vCPUs (AMD EPYC).", "r²SCAN single point with density of states (8 atoms, 250 k-points, 2,000-point k-mesh for the density of states): 13 s on 4 vCPUs (AMD EPYC).", "r²SCAN+SOC single point with density of states (8 atoms, 250 k-points, 2,000-point k-mesh for the density of states): 30 s on 16 vCPUs (AMD EPYC).", "Together these used 15 vCPU-minutes."]}}